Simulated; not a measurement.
{"formula": "Zr3PdZn2", "space_group": "P4mm", "property": "Bader charges", "method": {"name": "r²SCAN, with Bader's analysis of the density", "program": "our DFT code", "known_error": "In our tests on over 100 crystals, our DFT code's and VASP's mean charges of an element differed by 0.01 e in the median, and by about 0.3 e at most, in perchlorates, where our DFT code's match a calculation with all the electrons."}, "notes": ["Sites are numbered by element in the order of the structure's list, and are given only where an element's atoms differ by 0.05 e or more.", "A Bader charge is not an oxidation state: in a salt it's usually smaller, and in an alloy it also counts how the atoms share the space.", "Our own script averages the atoms' charges, and gives any maximum of the density on a bond between two like atoms of a non-metal or metalloid to those atoms.", "Electrons between the atoms, as in an electride, count as an atom's unless the density has a maximum there."], "structure": {"cell": {"a": 3.365, "c": 9.876}, "sites": [["Zr", "1a", 0, 0, 0], ["Zr", "1a", 0, 0, 0.3354], ["Zr", "1b", 0.5, 0.5, 0.5411], ["Pd", "1b", 0.5, 0.5, 0.8425], ["Zn", "1a", 0, 0, 0.7085], ["Zn", "1b", 0.5, 0.5, 0.1655]], "relaxed_in": "r²SCAN", "starting_structure": "a calculated one from the Open Quantum Materials Database"}, "values": {"mean_charges_e": {"Zr": 0.99, "Pd": -1.13, "Zn": -0.79}, "charges_of_unlike_sites_e": {"Zr1": 1.42, "Zr2": 0.84, "Zr3": 0.72, "Zn1": -0.41, "Zn2": -1.16}, "mean_basin_volumes_Å3": {"Zr": 17.5, "Pd": 20.6, "Zn": 18.6}, "electrons_outside_the_atoms_per_formula_unit": 0.27}, "ground_state": {"method": "r²SCAN", "program": "our DFT code", "energy_above_hull_meV_per_atom": 54, "magnetic_order": "none"}, "notes_on_the_results": {"notes": ["The density has maxima away from the nuclei, whose 0.27 electrons per formula unit belong to no atom."]}, "run_times": {"this_property": ["Our DFT code, r²SCAN single point with Bader charges (6 atoms, 768 k-points): 46 s on 4 vCPUs (Intel Xeon)."]}}